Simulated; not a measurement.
{"property": "capture of carriers at a defect's level", "host": "4H-SiC", "formula": "SiC", "space_group": "P6_3mc", "defect": "F on a site of C next to a vacancy of C", "symbol": "F_C–v_C", "level": "(0/-1)", "lies_on": "the quasi-cubic site of C and the quasi-cubic site of C", "series": ["Capture at the levels of F_C–v_C in 4H-SiC", "Capture at the (0/-1) level of F_C in 4H-SiC, alone and with a neighbouring defect", "Capture at the (0/-1) level of v_C in 4H-SiC, alone and with a neighbouring defect"], "method": "Every value is calculated by DFT, and not measured, in our plane-wave PAW DFT code. Each is under its method's name: the screened hybrid HSE06; DD-r²SCAN, which is r²SCAN with a share of 1/ε∞ = 0.151 of unscreened exact exchange; the middle-range hybrid HISS; or plain r²SCAN, whose gap is too narrow. The cell has 160 sites, on r²SCAN's lattice, with a shifted 2×2×2 k-mesh and smooth cutoffs centred on 510 eV (HSE06 and HISS) and 570 eV (DD-r²SCAN and r²SCAN). Each charge's start came from a search of many sites, shapes and spins in r²SCAN and HSE06, on an earlier build. HSE06 relaxed those starts. To find two states that a downhill path joins, one charge's structure is then given the other charge and relaxed. Each method relaxed both states at those spins, and followed each along the line through the minima, with closed shells kept unpolarised. Lower electronic states were searched for at both minima's structures, and not at the other points. The points take a looser SCF tolerance than the default, which moved a test's energy by under 0.2 meV. Where the carrier leaves its orbital on the defect, the difference of the two curves is extended as a straight line. Levels have Kumagai and Oba's correction (Phys. Rev. B 89, 195205), and count from that method's own band edges. The ions beyond the cell are added, as a second vibration that a point charge displaces, to the relaxation energies, Huang–Rhys factors, light, barriers and cross-sections. Cross-sections follow Alkauskas, Yan and Van de Walle (Phys. Rev. B 90, 075202), on each method's anharmonic curves. All take HSE06's electron–phonon coupling with the bands within 26 meV of the edge, uncorrected for the cell's charge, and a point charge's Sommerfeld factor at HSE06's harmonic mean mass. That analysis is by our own code. There is no spin–orbit coupling, dispersion term, vibrational entropy or narrowing of the gap by vibrations.", "lab_check": {"result": "This kind missed most of the marks that were set before it was compared with measurements. Only its levels passed. The figures are HSE06's, mostly for Si, Ge and GaN, and no gate oxide or silicon nitride was checked.", "levels": "Passed in HSE06 and DD-r²SCAN, and missed in the other two. 55 of 57 were found, and missed by 0.13 eV on average (10% of the gap), and by up to 0.67. DD-r²SCAN's missed by 0.13, HISS's by 0.18 and r²SCAN's by 0.28. Differences within a host missed by 0.14 eV, which is 90% of their mean size, though those over 0.2 eV had the right sign in 93% of pairs. The only three in oxides (Ga₂O₃ and ZnO) were all about 0.4 eV too shallow (34 to 71% of their depth). HSE06's gaps of GaN and AlN are 8% too narrow, and the other hybrids' 5 to 16% too wide. Oxides' gaps may be further off.", "relaxation_energies": "Missed. 20 were too large by 0.17 eV on average (53% of the measured mean), as an offset and not a factor, and the other hybrids' were larger still. In GaN about 0.07 eV of that comes from how the measured ones are defined. Changes within a host were good to 28%, and those over 0.1 eV had the right sign in 96% of pairs. Ten phonon energies were 37% too low, largely as they leave out the ions beyond the cell.", "light": "Missed. All 16 energies were too low, by 0.45 eV on average (17%; DD-r²SCAN's missed by 12% and HISS's by 11%) and by up to 1.3 in ZnO, though changes over 0.2 eV within a host all had the right sign. Ten widths in GaN were within 11% on average, but their order was unreliable.", "cross_sections": "Missed badly. 30 of 44 got a value. The 16 that release under three times their relaxation energy were off by a median factor of 10, and by up to 10⁵. The other 14 were off by a median factor of about 6,000, and by up to 10¹⁰ or more, nearly all too low, as were all 7 at attractive centres.", "barriers": "Missed. The cross-sections' own had a value for only 11, which missed by 0.02 eV on average, or as much as their size. Of the 16 classical barriers on the curves, 8 were under 0.1 eV, and the rest were 0.12 to 2.3 eV. So a high barrier or a small cross-section here doesn't show that the real capture is slow."}, "known_error": "A random sample, of 69 levels of 25 defects, was repeated in HSE06 in a cell about twice as large, at one k-point. In gaps over 2 eV the levels moved by 0.3% of the gap on average, the relaxation energies by 1.5% of their mean and the barriers by 5% of theirs. In narrower gaps those were 1.3%, 7% and 27%, the last mostly in a few cases. Cross-sections typically moved under twofold, but at worst by over 10⁵ (in Ge). By the later, fuller set of those repeats, about one in nine distances between the minima, and one in seven Huang–Rhys factors, moved by 10% or more. Searching 26 crossings in all coordinates changed their barriers by about 20% of their mean, and lowered 5 by over 0.1 eV. In a small cell, VASP's HSE06 repeated 172 sums of the two relaxation energies to 0.3% of their mean in the wider gaps, and to 0.5% in the narrower. In one more it ended in another electronic state, and was 55% higher. A barrier that rests on an extended curve is rough. Searching 61 defects again, with three times the random moves, found a lower state at 7 of their 183 stable charges (4%).", "definitions": "Q is the mass-weighted distance along the straight line from the higher charge's minimum (x = 0) to the lower's (x = 1). A charge's relaxation energy is its energy at the other's structure above its own minimum. Its phonon energy is from the cell's curvature along Q about that minimum, and its Huang–Rhys factor counts the phonons in its relaxation. A barrier on the curves is the least classical energy at which the two states meet, with the carrier at its band's edge. Tunnelling or a crossing off the line can make a real activation energy far lower, and a repulsive centre's field adds to it. Marcus's is (released − λ)²/4λ, for the mean relaxation energy λ, where the two are within twofold. A capture is inverted if it releases more than the final charge's relaxation energy. Light's energies are vertical ones, between the level and that band's edge. They're given where they lie in the gap and both charges keep the carrier on the defect, and don't show that it glows. A width is at half height, for a Gaussian. It takes one vibration along the line for all those in the cell, and so is narrower than they would give wherever soft and stiff ones both take part. A cross-section is for direct capture by many phonons alone, into one final structure, and is the coefficient over √(3kT/m), with the density-of-states mass. It leaves out capture through excited or hydrogen-like states, other vibrations, Auger capture and light, so a real one can be far larger. The carrier is taken to be in its band, though many oxides trap holes by themselves. A host's atom between the sites, with an empty site beside it, has sometimes just swung aside by about 1 Å, with its bonds whole. A small v is a vacancy.", "notes_with_values_in_HSE06_unless_they_name_another_method": ["Some of these results are doubtful; see the notes after them."], "band_gap_eV": {"HSE06": 3.14, "DD-r²SCAN": 3.5, "HISS": 3.68, "r²SCAN": 2.61}, "level_above_valence_band_eV": {"HSE06": 2.2, "DD-r²SCAN": 2.41, "HISS": 2.65, "r²SCAN": 1.84}, "distance_between_the_minima_u½Å": {"HSE06": 4.87, "DD-r²SCAN": 4.92, "HISS": 5.02, "r²SCAN": 4.83}, "longest_move_of_an_atom_Å": {"HSE06": 0.79, "DD-r²SCAN": 0.82, "HISS": 0.82, "r²SCAN": 0.8}, "part_of_each_relaxation_energy_from_ions_beyond_the_cell_eV": 0.09, "states": [{"charge": 0, "net_spin_μB": 1, "structure_in_HSE06": "One F lies 0.55 Å from a 4-fold site of C, with 2 Si at 1.79 to 1.86 Å. A 4-fold site of C is empty, 3.44 Å from the F. Of the host's other atoms, these have drawn together: Si–Si from 3.08 to 2.42 Å, Si–Si from 3.08 to 2.31 Å and Si–Si from 3.08 to 2.45 Å.", "relaxation_energy_eV": {"HSE06": 0.63, "DD-r²SCAN": 0.71, "HISS": 0.81, "r²SCAN": 0.63}, "phonon_energy_meV": {"HSE06": 30, "DD-r²SCAN": 32, "HISS": 33, "r²SCAN": 31}, "Huang_Rhys_factor": {"HSE06": 19.0, "DD-r²SCAN": 20.0, "HISS": 23.0, "r²SCAN": 18.0}}, {"charge": -1, "net_spin_μB": 0, "structure_in_HSE06": "One F lies 0.79 Å from a 4-fold site of C, with 1 Si at 1.61 Å. A 4-fold site of C is empty, 3.40 Å from the F. Of the host's other atoms, these have drawn together: Si–Si from 3.08 to 2.44 Å, Si–Si from 3.08 to 2.31 Å and Si–Si from 3.08 to 2.46 Å.", "relaxation_energy_eV": {"HSE06": 0.61, "DD-r²SCAN": 0.63, "HISS": 0.67, "r²SCAN": 0.56}, "phonon_energy_meV": {"HSE06": 29, "DD-r²SCAN": 29, "HISS": 30, "r²SCAN": 28}, "Huang_Rhys_factor": {"HSE06": 19.0, "DD-r²SCAN": 19.0, "HISS": 20.0, "r²SCAN": 17.0}}], "electron_capture": {"reaction": "F_C–v_C(0) + e⁻ → F_C–v_C(-1)", "centre": "neutral", "energy_released_eV": {"HSE06": 0.94, "DD-r²SCAN": 1.1, "HISS": 1.04, "r²SCAN": 0.77}, "barrier_on_the_curves_eV": {"HSE06": "not found, as the level stops moving", "DD-r²SCAN": "not found, as the level stops moving", "HISS": "not found, as the level stops moving"}, "Marcus's_barrier_eV": {"HSE06": 0.04, "DD-r²SCAN": 0.07, "HISS": 0.03, "r²SCAN": 0.01}, "emitted_light_eV": {"HSE06": 0.33, "DD-r²SCAN": 0.46, "HISS": 0.36, "r²SCAN": 0.21}, "absorbed_light_that_frees_the_carrier_eV": {"HSE06": 1.57, "DD-r²SCAN": 1.8, "HISS": 1.85, "r²SCAN": 1.39}, "no_cross_section": "The curves give none."}, "hole_capture": {"reaction": "F_C–v_C(-1) + h⁺ → F_C–v_C(0)", "centre": "attractive", "energy_released_eV": {"HSE06": 2.2, "DD-r²SCAN": 2.41, "HISS": 2.65, "r²SCAN": 1.84}, "barrier_rests_on_an_extended_curve_in": "HSE06, DD-r²SCAN, HISS and r²SCAN", "barrier_on_the_curves_eV": {"HSE06": "0.3 to 0.6, by where the extension begins", "DD-r²SCAN": "0.4 to 0.8, by where the extension begins", "HISS": "0.4 to 0.8, by where the extension begins"}, "Marcus's_barrier_eV": {"HSE06": 1.0, "DD-r²SCAN": 1.12, "HISS": 1.22, "r²SCAN": 0.66}, "emitted_light_eV": {"HSE06": 1.57, "DD-r²SCAN": 1.7, "HISS": 1.83, "r²SCAN": 1.21}, "absorbed_light_that_frees_the_carrier_eV": {"HSE06": 2.81, "DD-r²SCAN": 3.04, "HISS": 3.32, "r²SCAN": 2.4}, "doubts_on_the_cross_section": "An attractive centre often captures much faster through its hydrogen-like states.", "direct_multiphonon_cross_section_at_300_K_cm²": {"r²SCAN": 2.3e-16}, "in_HSE06": {"coupling_eV_per_u½Å": 0.0082, "coupling_taken_at": "F_C–v_C(0)", "Sommerfeld_factor_at_300_K": 13.0}}, "agreement_between_methods": {"the_level_lies": {"in the gap's upper half": "HSE06, DD-r²SCAN, HISS and r²SCAN"}, "the_electron's_capture_is": {"inverted": "HSE06, DD-r²SCAN, HISS and r²SCAN"}, "the_hole's_capture_is": {"inverted": "HSE06, DD-r²SCAN, HISS and r²SCAN"}, "range_of_λ_among_the_hybrids_as_percent_of_its_mean": 18}, "atoms_in_HSE06": {"orbital_that_takes_the_carrier": "By Löwdin's projections at x = 0.43 and one k-point, which can make like atoms differ, it has 35% on Si7 (mostly p) and 16% on Si3 (mostly p), and 7% on the half of the atoms that is furthest from the defect.", "bonds_and_near_distances_that_change_most_Å_from_0_to_-1": ["Si3–F1 1.858 → 2.432", "Si2–F1 1.791 → 1.608", "C1–Si3 1.828 → 1.969", "Si7–C6 1.851 → 1.983", "Si8–C5 1.907 → 1.852", "C2–Si3 1.829 → 1.882", "Si4–Si6 3.165 → 3.193"], "shortest_distances_between_a_vacancy's_neighbours_Å": ["Si–Si 2.31 → 2.31 (3.08 in the perfect crystal)", "Si–Si 2.42 → 2.44 (3.08 in the perfect crystal)", "Si–Si 2.45 → 2.46 (3.08 in the perfect crystal)", "Si–Si 3.17 → 3.19 (3.08 in the perfect crystal)", "Si–Si 3.18 → 3.18 (3.08 in the perfect crystal)", "Si–Si 3.19 → 3.18 (3.08 in the perfect crystal)"], "columns": "atom | place at x = 0, in Å from the defect's middle | move to x = 1, in Å | moments at x = 0 and 1, in μB", "nearest_atoms": ["F1 | 0.72 1.56 -0.15 | -0.33 0.07 0.72 | 0.07 0.00", "Si1 | -0.88 -0.62 0.59 | 0.00 0.01 -0.02 | 0.02 0.00", "Si2 | 0.81 3.07 0.80 | -0.05 0.09 0.12 | 0.03 0.00", "Si3 | 0.81 1.16 -1.97 | 0.17 -0.19 0.26 | 0.03 0.00", "Si4 | -0.77 -1.41 -1.70 | 0.03 -0.01 -0.03 | 0.02 0.00", "Si5 | 0.83 -2.35 0.89 | 0.01 0.00 -0.02 | 0.03 0.00", "Si6 | -2.35 -2.38 0.86 | 0.01 0.00 0.00 | 0.01 0.00", "Si7 | 2.56 0.07 0.88 | -0.18 0.09 -0.30 | 0.37 0.00", "C1 | -0.75 2.01 -2.39 | 0.11 -0.07 0.12 | 0.00 0.00", "C2 | 2.37 2.02 -2.37 | 0.03 -0.02 -0.01 | 0.00 0.00", "C3 | -0.71 0.11 2.60 | -0.01 0.00 0.01 | 0.01 0.00", "C4 | -2.24 1.00 0.12 | -0.02 0.00 0.01 | 0.00 0.00", "C5 | 0.84 -0.63 -2.37 | 0.03 -0.09 -0.07 | 0.01 0.00", "C6 | 2.40 0.18 2.72 | -0.07 0.05 -0.16 | 0.03 0.00", "Si8 | 0.82 -0.67 -4.28 | 0.01 -0.02 -0.02 | 0.00 0.00"]}, "curves_in_HSE06": {"columns": "x | Q in u½Å | the cell's energy in eV above its own minimum, of F_C–v_C(0) | of F_C–v_C(-1). Brackets mark a point that the curve leaves out, as one charge's electrons are changing their state there or before it, and a dash one that wasn't obtained.", "points": ["-0.77 | -3.75 | 2.630 | 3.116", "-0.60 | -2.90 | 1.431 | 1.965", "-0.42 | -2.04 | 0.633 | 1.202", "-0.26 | -1.25 | 0.215 | 0.794", "0.00 | 0.00 | 0.000 | 0.523", "0.14 | 0.70 | 0.047 | 0.479", "0.29 | 1.39 | 0.158 | 0.442", "0.43 | 2.09 | 0.301 | 0.376", "0.57 | 2.78 | 0.467 | 0.270", "0.71 | 3.48 | 0.670 | 0.147", "0.86 | 4.17 | (0.572) | 0.043", "1.00 | 4.87 | (0.542) | 0.000", "1.27 | 6.18 | (0.765) | 0.206", "1.45 | 7.04 | (1.194) | 0.630", "1.64 | 7.98 | (1.998) | 1.431", "1.83 | 8.90 | (3.208) | 2.639"]}, "host_crystal": {"primitive_cell_Å": ["3.0779 0.0000 0.0000", "-1.5390 2.6655 0.0000", "0.0000 0.0000 10.0772"], "supercell_matrix": [[0, 4, 0], [2, -1, -1], [-5, -2, 0]], "nearest_image_Å": 12.3, "means_over_directions_in_r²SCAN": {"optical_permittivity": 6.64, "static_permittivity": 10.0, "mean_longitudinal_optical_phonon_meV": 121}, "masses_of_one_band_and_valley_in_HSE06": {"electron": {"density_of_states": 0.35, "harmonic_mean": 0.34}, "hole": {"density_of_states": 1.6, "harmonic_mean": 0.68}}}, "notes_on_the_results": {"notes_with_values_in_HSE06_unless_they_name_another_method": ["When the lowest F_C–v_C(-1) was given a hole, it relaxed to a state 0.15 eV above the lowest F_C–v_C(0).", "In HSE06, DD-r²SCAN and HISS the level stops moving along the line before it reaches the conduction band. An excited state, which an extended curve may follow, or other motions could still take it there, so this doesn't show that electrons are captured slowly.", "In HSE06, DD-r²SCAN, HISS and r²SCAN the carrier changes its orbital on the defect between the minima. The curves keep to one orbital, so barriers beyond that change are less sure.", "In HSE06, DD-r²SCAN, HISS and r²SCAN an atom moves by over 0.6 Å, so one straight vibration describes the change only roughly."]}, "run_times": ["HSE06 relaxation and search for lower electronic states in our DFT code, 4 runs (159 atoms): 28 to 42 s each on one H100.", "HSE06 in our DFT code: both charges' relaxations, the points of both curves, and the searches for lower electronic states (159 atoms): 243 s on one H100.", "HSE06 relaxation of the perfect supercell, and band edges in the primitive cell, in our DFT code (160 atoms): 17 s on one H200.", "HSE06 electron–phonon couplings with the band edges in our DFT code (159 atoms): 145 s on one H100.", "DD-r²SCAN in our DFT code: both charges' relaxations, the points of both curves, and the searches for lower electronic states (159 atoms): 349 s on one H100.", "DD-r²SCAN relaxation of the perfect supercell, and band edges in the primitive cell, in our DFT code (160 atoms): 17 s on one H200.", "HISS in our DFT code: both charges' relaxations, the points of both curves, and the searches for lower electronic states (159 atoms): 293 s on one H100.", "HISS relaxation of the perfect supercell, and band edges in the primitive cell, in our DFT code (160 atoms): 24 s on one H200.", "r²SCAN in our DFT code: both charges' relaxations, the points of both curves, and the searches for lower electronic states (159 atoms): 1,638 s on 32 vCPUs (AMD EPYC 9755).", "r²SCAN relaxation of the perfect supercell, and band edges in the primitive cell, in our DFT code (160 atoms): 28 s on 32 vCPUs (AMD EPYC)."]}